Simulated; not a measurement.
{"formula": "LaPt5Si2", "space_group": "Immm", "property": "orbital make-up of the electronic states", "method": {"name": "r²SCAN, with Löwdin's projections of the states", "program": "our DFT code", "known_error": "In our tests on 61 crystals, our DFT code and VASP agreed within 0.05 eV on a centre and 1 point on a share nine times in ten, but another choice of orbitals often changes a share by 10 to 60% of itself, and typically moves a centre by 0.1 eV, or by 0.3 for an early metal's d and 0.7 for a metal's p."}, "notes": ["Our DFT code projects the states on free atoms' orbitals, made orthogonal by Löwdin's method, and our own script averages over energy, so counts and shares are approximate.", "A shell's centre is the mean energy of the middle 80% of its filled states, over all its element's atoms, and its marks are the means around their 10% and 90% points. Its count includes its share of the bonds, so a formally empty shell has one too.", "Energies are from the Fermi level, and states are counted down to −12 eV, or −17 for La 5d and Si 3p. A shell may have gaps between its marks, so its centre is a mean and needn't be a level. Weight in a distant band can pull a mark far out, and the centre too.", "Densities of states are of both spins, and are converged to about 5%, except beside narrow peaks and in dips. Those at the Fermi level are averaged over about 0.1 eV, so beside a steep edge they take in its tail.", "The rest of the states lies in shells that aren't named, such as most elements' outer s, or in no orbital, as between the atoms. Most metals' empty p shells aren't projected on, so their neighbours' counts and shares take in part of that weight.", "The d shell of La is wide enough to take in part of the neighbours' states, so its weight in the filled states and at the Fermi level can be too high.", "The f shell of La is empty in the free atom, so its count is mixed in from other states, and its weight in the filled states and at the Fermi level depends much on the projection.", "These states are calculated without spin–orbit coupling, which would split Pt 5d."], "values": {"filled_shells": {"La 5d": {"electrons_per_atom": 2.1, "centre_eV": -3.31, "lower_mark_eV": -7.6, "upper_mark_eV": -0.6}, "La 4f": {"electrons_per_atom": 0.2, "centre_eV": -2.6, "lower_mark_eV": -5.7, "upper_mark_eV": -0.4}, "Pt 5d": {"electrons_per_atom": 9.0, "centre_eV": -4.08, "lower_mark_eV": -6.5, "upper_mark_eV": -1.9}, "Si 3p": {"electrons_per_atom": 2.8, "centre_eV": -5.1, "lower_mark_eV": -7.6, "upper_mark_eV": -1.1}}, "states_at_the_fermi_level_per_eV_per_atom": 0.38, "mean_states_per_eV_per_atom_in_ranges_from_the_fermi_level": {"−1.5 to 0 eV": 0.39, "−0.3 to 0 eV": 0.29, "0 to 0.3 eV": 0.52, "0 to 1.5 eV": 0.47}, "shares_at_the_fermi_level_percent": {"Pt 5d": 53, "Si 3p": 18, "La 5d": 12, "La 4f": 2, "the rest": 15}, "states_at_the_fermi_level_per_eV_per_atom_of_its_element": {"La 5d": 0.36, "La 4f": 0.062, "Pt 5d": 0.33, "Si 3p": 0.28}}, "structure": {"cell": {"a": 3.993, "b": 7.007, "c": 9.751}, "sites": [["La", "2a", 0, 0, 0], ["Pt", "2d", 0.5, 0, 0.5], ["Pt", "8l", 0, 0.1984, 0.3491], ["Si", "4j", 0.5, 0, 0.2562]], "relaxed_in": "r²SCAN", "starting_structure": "a calculated one from the Open Quantum Materials Database"}, "ground_state": {"method": "r²SCAN", "program": "our DFT code", "energy_above_hull_meV_per_atom": 67, "magnetic_order": "none"}, "notes_on_the_results": {"notes": ["Within 1.5 eV of the Fermi level the density of states, per eV and atom and averaged over about 0.1 eV, is highest (0.61) at +0.50 eV. Within 1.5 eV of the Fermi level it is lowest (0.26) at −0.25 eV."]}, "run_times": {"this_property": ["Our DFT code, r²SCAN single point with density of states (8 atoms, 10×10×10 k-mesh, 19×19×19 k-mesh for the density of states): 43 s on 16 vCPUs (AMD EPYC)."]}}